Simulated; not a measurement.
{"formula": "EuCrGeO5", "space_group": "Pbam", "property": "Bader charges", "method": {"name": "r²SCAN+U (U = 1 eV on Cr), with Bader's analysis of the density", "program": "our DFT code", "known_error": "In our tests on over 100 crystals, our DFT code's and VASP's mean charges of an element differed by 0.01 e in the median, and by about 0.3 e at most, in perchlorates, where our DFT code's match a calculation with all the electrons."}, "notes": ["Sites are numbered by element in the order of the structure's list, and are given only where an element's atoms differ by 0.05 e or more.", "A Bader charge is not an oxidation state: in a salt it's usually smaller, and in an alloy it also counts how the atoms share the space.", "Our own script averages the atoms' charges, and gives any maximum of the density on a bond between two like atoms of a non-metal or metalloid to those atoms.", "The remaining notes are on the crystal's structure and ground state.", "r²SCAN puts Eu's filled 4f levels too high, which narrows the gap of a compound of divalent Eu or closes it, and its volume can be 5% too small. It also binds trivalent Eu too weakly, by about 0.6 eV for each Eu atom beyond its usual error, in our test against measurement.", "Beside the open 4f shell of trivalent Ce, Eu or Yb, the gap in r²SCAN+U usually opens at the 4f levels, and was 4 to 8 times too narrow in our tests on five oxides.", "r²SCAN+U can choose the wrong magnetic order, or give one to a crystal that really has none."], "caution": "The crystal's structure or ground state is in some doubt; see the notes after the results.", "values": {"mean_charges_e": {"Eu": 2.07, "Cr": 1.91, "Ge": 2.49, "O": -1.3}, "charges_of_unlike_sites_e": {"O1": -1.33, "O2": -1.23, "O3": -1.3, "O4": -1.31}, "mean_basin_volumes_Å3": {"Eu": 14.9, "Cr": 7.3, "Ge": 7.2, "O": 12.3}}, "structure": {"cell": {"a": 7.465, "b": 8.489, "c": 5.753}, "sites": [["Eu", "4g", 0.1477, 0.3272, 0], ["Cr", "4e", 0, 0, 0.255], ["Ge", "4h", 0.1123, 0.6429, 0.5], ["O", "4f", 0, 0.5, 0.2914], ["O", "4g", 0.1591, 0.0552, 0], ["O", "4h", 0.1643, 0.0736, 0.5], ["O", "8i", 0.1031, 0.7843, 0.2594]], "relaxed_in": "r²SCAN+U (U = 1 eV on Cr)", "starting_structure": "a measured one from the Crystallography Open Database"}, "ground_state": {"method": "r²SCAN+U", "program": "our DFT code", "energy_above_hull_meV_per_atom": 0, "magnetic_order": "antiferromagnetic"}, "notes_on_the_results": {"notes": ["The remaining notes are on the crystal's structure and ground state.", "Its Eu has a moment of about 6 μB, which marks it as trivalent, or nearly so. The real trivalent ion has no moment in its ground state, since its orbital moment, which is left out here, cancels its spin. r²SCAN+U also puts its one empty majority-spin 4f level at or just above the Fermi level, which closes any real gap or makes it far too narrow."]}, "run_times": {"this_property": ["Our DFT code, r²SCAN+U single point with Bader charges (64 atoms, 64 k-points, spin-polarised): 5.8 min on 16 vCPUs (AMD EPYC)."]}}